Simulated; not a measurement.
{"formula": "CaGe2O5", "space_group": "Pbam", "property": "point defect", "of": {"defect": "Ge on Ca's site"}, "method": {"name": "r²SCAN supercell at one k-point, searched from several starting structures in PBEsol, corrected for its size, and set against HSE06's band edges", "program": "VASP 6.6.1, with our DFT code for the band edges and the permittivity, and pydefect 0.10.1 for the correction", "known_error": "This sort of defect wasn't checked systematically, but donors' levels deeper than 0.1 eV were 0.4 eV from measured ones on average, and anion vacancies' 0.6 eV; formation energies were 0.5 eV off for Schottky and Frenkel pairs, nearly all in halides, and a like calculation of neutral oxygen vacancies was 0.8 eV off."}, "notes": ["Charges from +2 to 0 were calculated, in a supercell of 128 atoms whose images lie 11.4 Å apart. There, at one mean-value k-point, away from Γ, VASP relaxed nine defect structures with PBEsol, and then, with r²SCAN, the best at each charge that the defect held. A relaxation stops, often at its first step in the second functional, once it is predicted to gain under 4 meV more in the first or 8 meV in the second, and that gain is counted. One that runs out of steps may have up to 50 meV left. The size correction (after Kumagai and Oba) uses a static permittivity of 9.2 to 10.8 by axis.", "Places off the site weren't searched at a charge of +2, and so small an ion may lie lower at one. Only the nearest neighbours are listed, so longer bonds may be left out. HSE06 often makes so wide a gap too narrow, by a few tenths of an eV or, in the widest, by over 2 eV, so levels may lie further from one edge or both than is given, and one just inside the true gap may be missed. The edges' error also passes into the formation energies of charged states, and of those with a shallow or localised carrier.", "The remaining notes are on the crystal's structure and ground state.", "The measured crystal that matches it was made under high pressure, and may be only metastable at normal pressure.", "The gap in r²SCAN is typically 20 to 30% too narrow, by our tests."], "caution": "Some of these results are doubtful; see the notes after them.", "structure": {"cell": {"a": 7.314, "b": 8.294, "c": 5.722}, "sites": [["Ca", "4g", 0.1352, 0.3337, 0], ["Ge", "4e", 0, 0, 0.2466], ["Ge", "4h", 0.1086, 0.6458, 0.5], ["O", "4f", 0, 0.5, 0.2918], ["O", "4g", 0.1573, 0.0552, 0], ["O", "4h", 0.1567, 0.0719, 0.5], ["O", "8i", 0.1057, 0.7926, 0.2602]], "relaxed_in": "r²SCAN", "starting_structure": "a measured one from the Crystallography Open Database"}, "values": {"host_band_gap_eV": 4.88, "stable_charges": null, "transition_levels": [{"charges": "+2/0", "above_valence_band_eV": 2.98, "below_conduction_band_eV": 1.9}], "formation_energy_with_fermi_level_at_valence_band_top_eV": {"+2": -4.43, "+1": -1.14, "0": 1.52}, "formation_energy_with_fermi_level_in_mid_gap_eV": 0.45, "growth_for_these_energies": {"favours_the_defect": "most", "chemical_potentials_from_elements_at_0_K_eV": {"Ge": 0.0, "Ca": -4.64}, "in_equilibrium_with": ["elemental Ge", "solid GeO₂ from the Materials Project"]}, "opposite_growth": {"chemical_potentials_from_elements_at_0_K_eV": {"Ge": -3.4, "Ca": -5.98}, "in_equilibrium_with": ["O₂ gas at 1000 K and 1 bar", "solid CaGeO₃ from the Materials Project"], "adds_to_formation_energy_eV": 2.07}, "capture_of_a_carrier": {"charge_before": 0, "captures": "hole", "zero_phonon_line_eV": 2.66, "relaxation_energy_eV": 1.16, "mean_phonon_energy_meV": 54, "huang_rhys_factor": 21.5, "classical_barrier_to_nonradiative_capture_eV": 0.49, "emission_peak_if_radiative_eV": 1.5, "emission_width_at_300_K_eV": 0.67}}, "ground_state": {"method": "r²SCAN", "program": "our DFT code", "energy_above_hull_meV_per_atom": 0, "magnetic_order": "none"}, "notes_on_the_results": {"notes": ["Aligned by the mean electrostatic potential, HSE06's valence-band top lies 0.79 eV below r²SCAN's, and its conduction-band bottom 0.33 eV above r²SCAN's, whose gap is 3.76 eV with the supercell's settings. Unless it is said below, a deep level stays put while those edges move, so its depth changes by that edge's shift.", "The level (+2/0) takes more than one electron at once (negative U), and there the charge +1 lies 0.31 eV higher.", "At a charge of +2, it has 6 O at 1.94 to 2.02 Å, where Ca had 8 O at 2.32 to 2.53 Å (of which 2 O are now 3.25 Å away), and lies 0.4 Å off the site. At a charge of 0, it has 6 O at 2.22 to 2.49 Å, where Ca had 8 O at 2.32 to 2.53 Å (of which 2 O are now 2.82 Å away).", "At a charge of 0 the defect can capture a hole from the valence-band top, which frees 2.66 eV. The atoms then move, by 2.9 amu^½ Å in mass-weighted distance, and give 1.16 eV to phonons, so the emission peaks at 1.50 eV. Of that relaxation, 0.30 eV is the correction for the cell's size, mostly for the ions' polarisation beyond it. The motion and its forces are only those within the cell. By the forces that set off that motion, the phonons' mean energy is 54 meV, and so the Huang–Rhys factor is 22. That makes the band 0.59 eV wide at half its height in the cold, and 0.67 eV at 300 K. The two states' parabolas cross 0.49 eV up, which is the classical barrier to capture without light. Any error in HSE06's gap passes into these energies. This capture is at the level (+1/0), 2.66 eV above the valence-band top and 2.21 eV below the conduction-band bottom. That isn't among the levels above, since the state at a charge of +1 misses being stable by 0.31 eV where it comes nearest. In that state, with one unpaired electron and 39% of the atoms' spin on one Ge, it has 6 O at 2.01 to 2.26 Å, where Ca had 8 O at 2.32 to 2.53 Å (of which 2 O are now 3.04 Å away), and lies 0.4 Å off the site. Stiff modes rule the phonons' mean energy, so the Huang–Rhys factor is a lower bound. The hole is taken from its band's edge, though by this method it first traps itself in this crystal, by 0.86 eV, which would lower the zero-phonon line by as much. In our tests in GaN, this method's emission peaks were 0.15 to 0.9 eV too low.", "No run was made at a negative charge, since the search stops where PBEsol shows no level of the defect's own for more electrons, so such a state isn't ruled out.", "A separate search, for the crystal's doping limits, found this defect lower, with a formation energy at the valence-band top of −4.91 eV at a charge of +3. So which charges are stable isn't settled, nor is any level or energy that this undercuts.", "These numbers aren't settled, and are only for information. The charges that came out stable are +2 and 0.", "O₂ is taken as no richer than at 1000 K and 1 bar, and all else is at 0 K. With the Fermi level less than 2.21 eV above the valence-band top its energy is below zero, so it would form until it had pushed the Fermi level back."]}, "run_times": {"this_property": ["Our DFT code, r²SCAN single point (32 atoms, 24 k-points): 15 s on 4 vCPUs (AMD EPYC).", "Our DFT code, HSE06 single point with band energies (32 atoms, 16 k-points, bands at 1 k-point): 75 s on 16 vCPUs (AMD EPYC).", "Our DFT code, r²SCAN single point with band energies (32 atoms, 60 k-points, bands at 4 k-points): 20 s on 4 vCPUs (AMD EPYC).", "Our DFT code, r²SCAN DFPT Γ-point phonons, permittivity and Born charges with their ground state (32 atoms, 24 k-points, further k-points of its own for the field's response): 90 s on 16 vCPUs (AMD EPYC).", "pydefect, finite-size charge corrections, 8 runs: 2 to 4 s each on 4 vCPUs, summing to 19 s.", "Its runs, timed or not, include those on the perfect crystal, and any on an element, but not those behind its hull of competing phases."]}}